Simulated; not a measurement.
{"material": "amorphous SiO₂/largely crystalline HfO₂ with an oxide layer of 50% Ba and 50% Sc", "family": "dipole layers between amorphous silica and largely crystalline hafnia", "design": {"dopant": "Sc", "codopant": "Ba", "share": 50}, "added_cations_1e14_per_cm2": {"Ba": 3.63, "Sc": 3.63}, "method": "Learned potentials made this structure. NEP89 quenched the two films, and PET-MAD relaxed them, and then, with every mass set to 25 u, melted the middle of the stack at 5000 K, held it at 3200 K for 4.5 ps, cooled it to 1400 K in 9 ps and then to 100 K, and relaxed it. r²SCAN at 500 eV (PAW, Γ point, dipole correction) then relaxed it for up to 12 steps, towards 0.12 eV/Å. Atoms tagged 0 stayed where the potentials put them, and those tagged 2 moved as one body. The undoped stacks' and crystalline oxides' values were calculated beforehand in the DFT code, with the same PAW files. A threshold shift is the vacuum step of a blank, which is the same stack with a layer of HfO₂, less this stack's.", "check_against_measurements": "This method missed its check: for six elements, differences between mean shifts were 0.32 V off, where 0.25 was allowed and predicting no change gives 0.44. That supports a large change's direction, and not its size. The other quantities are unchecked. No measured shift was compared for Ba. Measured with Sc alone, in other stacks: −0.05 V for a whole film of its oxide, with fixed charge taken out (Adachi et al., ECS Transactions 11(4), 157, 2007).", "limits": "There is no silicon channel, gate metal or fixed charge, and the layer was put at the interface by hand. The potentials have no explicit long-range electrostatics. PET-MAD's energies favour large dipoles more than r²SCAN's do, so it probably exaggerates differences between layers. The slab's free faces can set its gap. The melt's height is fixed by an assumed volume for each oxide, which the added thickness mostly repeats.", "note": "This is one small glass. Its step scatters from glass to glass by 0.6 to 1.2 V, depending on the layer, so only the mean of many is a prediction. A state's shares are as the DFT code divides it among the atoms, and another division would give other shares.", "zero_of_the_shifts": "The blank only adds HfO₂ to HfO₂, which should shift nothing, yet its vacuum step lies 0.26 ± 0.05 V from that of the stack with no layer, for an unknown cause. So the zero of these shifts is unsure by about that much, and those from the blank were mostly more negative than the measured ones.", "threshold_shift_of_all_cells_V": {"mean": -0.88, "standard_error": 0.081, "cells": 128, "mean_from_the_stack_with_no_layer": -0.615}, "r2SCAN": {"vacuum_step_hafnia_less_silica_eV": -0.382, "slab_gap_eV": 4.207, "highest_filled_state_shares": {"Si": 0.01, "O": 0.94, "Hf": 0.03, "Sc": 0.02, "Ba": 0.01}, "lowest_empty_state_shares": {"Si": 0.01, "O": 0.4, "Hf": 0.59, "Sc": 0.0, "Ba": 0.0}, "threshold_shift_V": -1.76, "largest_force_left_eV_per_angstrom": 0.068, "dopants": {"Ba": {"effective_coordination_number": 5.57, "oxygen_bond_angstrom": 2.727, "share_of_its_oxygens_on_Si": 0.76, "share_of_its_oxygens_on_Hf": 0.33}, "Sc": {"effective_coordination_number": 4.62, "oxygen_bond_angstrom": 2.076, "share_of_its_oxygens_on_Si": 0.56, "share_of_its_oxygens_on_Hf": 0.56}}, "Si_O_Si_bridges": 39, "oxygens_on_one_Si": 18, "O_O_bonds": 0}, "structure_from_the_learned_potentials": {"cell_angstrom": [10.5, 10.5, 29.0], "elements": "Si Si O O O Si O Si Si O O Si O O Si O O O O O O Si O O Si Si Si Si O O O Si O O O O Si O Si O O O O O Si O O O Si O O Si O Si O O Si O O O Si O Si O O O O O Si O Si O Hf O Hf O O O O O O O O O Hf Hf Hf Hf O O O O O O O Hf Hf Hf O O O O O Hf Hf O O O O Hf O Hf O O O Hf O Hf Hf O Hf O O Hf O O O O Hf Hf Hf O Hf O O O O O Hf O Hf O O O O Sc Ba O O Sc O Ba O O Ba O O O Ba Sc O Sc", "tags": "110100111011100001001011010000100110001000000011011111000101111100111011111111111121212121222112112221222221222212122122121212212121112121111222111111111111111111", "positions_angstrom": [[1.044, 6.264, 16.66], [5.709, 7.505, 9.398], [6.332, 1.3, 5.09], [4.87, 3.362, 13.923], [5.314, 8.679, 8.297], [4.929, 1.329, 5.943], [6.745, 1.501, 13.058], [7.063, 3.416, 10.12], [0.453, 1.81, 12.397], [9.841, 3.925, 6.817], [6.99, 4.604, 11.179], [3.81, 0.759, 16.141], [2.111, 5.021, 9.811], [1.359, 10.039, 5.336], [8.41, 9.022, 7.284], [3.289, 8.158, 5.516], [5.456, 6.79, 6.313], [7.889, 2.128, 10.654], [3.045, 9.826, 7.529], [9.927, 9.384, 6.855], [4.396, 6.594, 9.916], [8.284, 3.799, 7.278], [2.956, 2.515, 10.031], [7.772, 9.352, 14.482], [10.483, 0.13, 5.981], [6.51, 8.378, 14.758], [7.74, 1.018, 5.864], [6.879, 6.454, 7.007], [4.402, 2.863, 6.023], [0.426, 1.409, 6.851], [0.737, 3.232, 11.417], [3.821, 6.833, 6.296], [3.861, 0.31, 5.253], [4.822, 0.86, 14.764], [9.974, 6.267, 16.309], [8.003, 7.577, 6.679], [0.567, 2.962, 7.243], [3.082, 6.84, 7.774], [1.603, 3.39, 10.042], [7.867, 2.301, 6.85], [8.279, 9.181, 8.876], [9.19, 0.723, 5.11], [6.716, 6.516, 8.626], [3.444, 5.372, 5.669], [4.472, 10.071, 8.302], [1.948, 3.514, 6.668], [9.306, 1.696, 12.716], [4.299, 0.238, 9.782], [2.856, 9.693, 5.899], [5.862, 8.689, 16.25], [5.56, 2.728, 9.861], [3.343, 5.726, 8.96], [6.529, 8.141, 10.629], [7.954, 1.194, 11.966], [8.104, 3.951, 8.87], [0.556, 2.949, 8.861], [3.469, 4.04, 6.619], [5.12, 8.234, 13.941], [7.447, 10.14, 6.646], [10.437, 7.287, 13.613], [5.143, 1.848, 13.46], [0.947, 0.553, 11.58], [1.358, 6.432, 13.918], [2.398, 6.831, 12.78], [3.98, 4.497, 8.124], [5.157, 0.792, 7.477], [0.968, 4.884, 14.132], [7.994, 10.17, 11.402], [4.35, 1.771, 10.428], [7.414, 4.981, 6.582], [8.071, 8.819, 10.483], [9.215, 7.817, 10.944], [7.508, 6.595, 19.771], [7.352, 6.935, 14.725], [7.651, 1.22, 19.781], [0.251, 4.963, 18.996], [5.856, 0.083, 19.86], [4.275, 5.953, 15.26], [7.551, 7.878, 18.256], [6.003, 3.686, 16.578], [5.85, 7.946, 20.149], [9.417, 2.601, 20.164], [2.411, 9.575, 23.902], [4.132, 5.214, 18.088], [2.409, 2.891, 22.376], [2.386, 3.933, 18.703], [5.908, 8.14, 22.382], [9.239, 9.182, 18.426], [4.159, 6.736, 21.896], [5.998, 2.64, 20.251], [9.41, 9.571, 23.907], [7.658, 9.258, 22.089], [2.408, 1.515, 23.849], [9.481, 7.632, 20.042], [4.149, 8.055, 18.092], [4.161, 0.225, 23.474], [9.156, 7.744, 15.135], [9.444, 3.586, 18.25], [2.409, 6.765, 23.852], [0.659, 9.258, 22.086], [0.662, 6.737, 21.895], [7.662, 10.407, 18.065], [0.659, 4.008, 22.084], [5.909, 2.892, 22.376], [7.66, 0.224, 23.475], [2.407, 4.323, 23.903], [7.657, 6.738, 21.896], [0.594, 10.024, 18.411], [4.158, 1.487, 21.892], [7.66, 5.475, 23.475], [0.662, 1.486, 21.891], [9.409, 2.89, 22.376], [2.514, 5.389, 20.088], [5.91, 4.319, 23.906], [2.64, 0.157, 19.617], [4.159, 5.475, 23.477], [7.66, 1.486, 21.892], [5.919, 9.197, 18.295], [0.66, 5.474, 23.474], [9.41, 6.762, 23.849], [0.714, 1.118, 19.758], [4.16, 4.009, 22.088], [2.423, 7.95, 20.202], [9.409, 8.14, 22.38], [2.367, 2.599, 20.318], [4.162, 9.261, 22.085], [9.409, 1.51, 23.845], [5.827, 5.45, 19.968], [2.41, 8.141, 22.379], [4.241, 1.332, 19.748], [0.66, 0.225, 23.472], [7.948, 5.007, 18.648], [4.148, 6.607, 19.632], [0.827, 2.477, 18.295], [5.909, 9.569, 23.91], [1.824, 7.07, 15.421], [9.41, 4.321, 23.904], [2.996, 2.204, 16.092], [5.992, 3.931, 18.541], [7.647, 2.499, 18.239], [0.854, 6.623, 19.85], [5.91, 1.509, 23.844], [7.66, 4.009, 22.086], [5.906, 6.76, 23.851], [1.06, 2.072, 13.842], [0.99, 3.208, 15.411], [4.982, 5.841, 12.799], [9.326, 0.06, 20.02], [4.725, 0.485, 17.543], [3.988, 7.834, 15.66], [4.123, 2.859, 18.504], [7.726, 1.363, 15.767], [1.331, 7.275, 17.925], [9.578, 9.068, 16.482], [9.332, 5.361, 11.846], [9.702, 3.097, 16.312], [1.75, 4.774, 16.795], [4.393, 1.531, 12.031], [1.221, 8.723, 11.353], [4.292, 4.096, 15.875], [2.964, 9.835, 16.182], [2.389, 9.215, 18.221]]}, "structure_after_r2SCAN": {"cell_angstrom": [10.5, 10.5, 29.0], "elements": "Si Si O O O Si O Si Si O O Si O O Si O O O O O O Si O O Si Si Si Si O O O Si O O O O Si O Si O O O O O Si O O O Si O O Si O Si O O Si O O O Si O Si O O O O O Si O Si O Hf O Hf O O O O O O O O O Hf Hf Hf Hf O O O O O O O Hf Hf Hf O O O O O Hf Hf O O O O Hf O Hf O O O Hf O Hf Hf O Hf O O Hf O O O O Hf Hf Hf O Hf O O O O O Hf O Hf O O O O Sc Ba O O Sc O Ba O O Ba O O O Ba Sc O Sc", "tags": "110100111011100001001011010000100110001000000011011111000101111100111011111111111121212121222112112221222221222212122122121212212121112121111222111111111111111111", "positions_angstrom": [[1.74, 6.384, 16.297], [5.726, 7.518, 9.389], [6.332, 1.3, 5.09], [5.232, 3.446, 13.737], [5.314, 8.679, 8.297], [4.929, 1.329, 5.943], [7.003, 1.544, 12.84], [7.204, 3.312, 10.119], [0.654, 1.776, 12.272], [9.841, 3.925, 6.817], [7.226, 4.401, 11.275], [4.321, 0.831, 15.915], [2.11, 5.035, 9.765], [1.359, 10.039, 5.336], [8.41, 9.022, 7.284], [3.289, 8.158, 5.516], [5.456, 6.79, 6.313], [8.05, 1.956, 10.428], [3.045, 9.826, 7.529], [9.927, 9.384, 6.855], [4.436, 6.587, 9.878], [8.284, 3.799, 7.278], [3.034, 2.56, 9.976], [8.42, 9.452, 14.181], [10.483, 0.13, 5.981], [7.165, 8.458, 14.422], [7.74, 1.018, 5.864], [6.879, 6.454, 7.007], [4.402, 2.863, 6.023], [0.426, 1.409, 6.851], [0.839, 3.241, 11.388], [3.821, 6.833, 6.296], [3.861, 0.31, 5.253], [5.288, 0.908, 14.568], [10.654, 6.405, 16.005], [8.003, 7.577, 6.679], [0.567, 2.962, 7.243], [3.082, 6.84, 7.774], [1.652, 3.403, 9.998], [7.867, 2.301, 6.85], [8.279, 9.181, 8.876], [9.19, 0.723, 5.11], [6.716, 6.516, 8.626], [3.444, 5.372, 5.669], [4.472, 10.071, 8.302], [1.948, 3.514, 6.668], [9.509, 1.668, 12.579], [4.311, 0.248, 9.769], [2.856, 9.693, 5.899], [6.554, 8.792, 15.92], [5.664, 2.713, 9.834], [3.357, 5.732, 8.956], [6.565, 8.125, 10.619], [8.186, 1.125, 11.798], [8.104, 3.951, 8.87], [0.556, 2.949, 8.861], [3.469, 4.04, 6.619], [5.757, 8.32, 13.648], [7.447, 10.14, 6.646], [10.995, 7.372, 13.318], [5.456, 1.926, 13.291], [1.124, 0.562, 11.382], [1.932, 6.512, 13.559], [2.878, 6.93, 12.358], [3.98, 4.497, 8.124], [5.157, 0.792, 7.477], [1.561, 4.964, 13.805], [8.196, 10.069, 11.368], [4.419, 1.796, 10.385], [7.414, 4.981, 6.582], [8.14, 8.723, 10.46], [9.247, 7.665, 10.877], [8.249, 6.737, 19.399], [8.031, 7.02, 14.363], [8.354, 1.345, 19.413], [0.986, 5.086, 18.635], [6.572, 0.216, 19.504], [4.893, 6.089, 15.012], [8.288, 7.999, 17.864], [6.701, 3.85, 16.214], [6.595, 8.075, 19.769], [10.141, 2.736, 19.8], [3.155, 9.702, 23.524], [4.824, 5.334, 17.743], [3.153, 3.018, 21.998], [3.084, 4.057, 18.358], [6.652, 8.267, 22.004], [9.957, 9.332, 18.07], [4.903, 6.863, 21.518], [6.713, 2.77, 19.872], [10.154, 9.698, 23.529], [8.402, 9.385, 21.711], [3.152, 1.642, 23.471], [10.215, 7.766, 19.664], [4.872, 8.149, 17.737], [4.905, 0.352, 23.096], [9.806, 7.893, 14.876], [10.147, 3.729, 17.911], [3.153, 6.892, 23.474], [1.403, 9.385, 21.708], [1.406, 6.864, 21.517], [8.353, 10.535, 17.698], [1.403, 4.135, 21.706], [6.653, 3.019, 21.998], [8.404, 0.351, 23.097], [3.151, 4.45, 23.525], [8.402, 6.865, 21.518], [1.32, 10.141, 18.095], [4.902, 1.614, 21.514], [8.404, 5.602, 23.097], [1.406, 1.613, 21.513], [10.153, 3.018, 21.998], [3.234, 5.518, 19.733], [6.654, 4.446, 23.528], [3.334, 0.291, 19.342], [4.903, 5.602, 23.099], [8.404, 1.614, 21.514], [6.636, 9.305, 17.955], [1.404, 5.601, 23.096], [10.154, 6.889, 23.471], [1.423, 1.251, 19.395], [4.904, 4.136, 21.71], [3.156, 8.073, 19.829], [10.153, 8.268, 22.002], [3.093, 2.736, 19.932], [4.906, 9.388, 21.707], [10.153, 1.638, 23.467], [6.565, 5.587, 19.583], [3.154, 8.268, 22.001], [4.95, 1.461, 19.363], [1.404, 0.352, 23.094], [8.681, 5.143, 18.303], [4.875, 6.715, 19.275], [1.516, 2.601, 17.912], [6.653, 9.696, 23.532], [2.463, 7.17, 15.021], [10.154, 4.448, 23.526], [3.514, 2.267, 15.86], [6.735, 4.062, 18.183], [8.353, 2.633, 17.873], [1.58, 6.746, 19.48], [6.654, 1.636, 23.466], [8.404, 4.136, 21.708], [6.65, 6.887, 23.473], [1.311, 2.005, 13.7], [1.627, 3.275, 15.141], [5.375, 5.918, 12.542], [10.032, 0.197, 19.653], [5.271, 0.549, 17.289], [4.645, 7.975, 15.396], [4.847, 2.989, 18.098], [8.387, 1.529, 15.402], [2.073, 7.382, 17.558], [10.318, 9.254, 16.134], [9.461, 5.315, 12.185], [10.33, 3.299, 15.968], [2.454, 4.896, 16.43], [4.532, 1.584, 11.98], [1.275, 8.701, 11.079], [4.908, 4.254, 15.674], [3.528, 9.889, 15.924], [3.112, 9.324, 17.968]]}, "run_times": ["melt and quench of 2 cells with the learned potential PET-MAD, 64 runs (162 atoms): 1,989 to 7,762 s each on 4 vCPUs (AMD EPYC, Intel Xeon).", "r²SCAN relaxation, 128 runs (162 atoms): 109 to 644 s each on 16 vCPUs (AMD EPYC, Intel Xeon).", "HSE06 single point, 4 runs (162 atoms): 524 to 730 s each on 16 vCPUs (AMD EPYC)."]}